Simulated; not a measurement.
{"formula": "La2SiO5", "space_group": "P2_1/c", "property": "thermal expansion", "method": {"name": "the quasi-harmonic approximation to first order (Grüneisen's relation), by finite displacements in r²SCAN", "program": "The DFT code for the forces and stresses, with our own scripts for the phonons and their sums", "known_error": "In our test of r²SCAN on 31 insulators without moments, mostly simple and all bonded in three dimensions, the mean coefficient near 300 K was typically 9% from the measured one, and nine in ten were within 20%, while the seven whose axes were compared, all uniaxial, were typically 1 × 10⁻⁶/K off along an axis and 4 at worst, which a crystal that expands more may exceed."}, "notes": ["The phonons are frozen waves at 4 special wavevectors, in supercells of up to 64 atoms, with the crystal pulled and pushed by up to 0.8%.", "The modes and the stiffness are kept as at 0 K, so above 300 K a real crystal's coefficient usually rises further than these do.", "The full quasi-harmonic approximation, which lets the crystal soften as it swells and here, as a simplification, takes each frequency as a straight line in the strain, tends to overshoot in insulators.", "The listed modes are at the volume of 0 K, and their Grüneisen parameters are for pressure from all sides. A single mode's is less sure than a group's, above all at a low frequency.", "Left out are defects, melting and other changes of phase, and any anharmonicity beyond the modes' shift with strain.", "A mean coefficient is over the directions, and at one temperature unless a range is named. The bulk moduli are Reuss's bound. Those at 0 and 300 K are the static lattice's at those temperatures' volumes, so they have only the softening that comes from swelling. The modes are grouped by frequency, and their Grüneisen parameters are weighted by heat capacity. Those, the thermal pressures and any compliances are at the volume of 0 K with zero-point motion, and the mean coefficient is the thermal pressure over three times the modulus there.", "Wavevectors q are in the reciprocal axes of the conventional cell.", "The remaining notes are on the crystal's structure and ground state.", "The gap in r²SCAN is typically 20 to 30% too narrow, by our tests."], "caution": "The crystal's structure or ground state is in some doubt; see the notes after the results.", "values": {"mean_linear_expansion_at_300_K_1e-6_per_K": 5.8, "expansion_by_axis_at_300_K_1e-6_per_K": {"a": 8.7, "b": -1.7, "c": 9.5}, "principal_expansions_at_300_K_1e-6_per_K": [-1.7, 8.1, 11.0], "mean_linear_expansion_by_temperature_1e-6_per_K": {"100 K": 2.5, "200 K": 4.8, "300 K": 5.8, "400 K": 6.3, "500 K": 6.6, "700 K": 6.9, "1000 K": 7.0, "1300 K": 7.1}, "mean_linear_expansion_from_300_to_1000_K_1e-6_per_K": 6.7, "fully_quasi_harmonic_expansion_at_300_K_1e-6_per_K": 5.9, "mean_gruneisen_parameter_at_300_K": 0.68, "mean_frequency_by_third_of_the_modes_cm-1": {"lowest": 131, "middle": 294, "highest": 697}, "gruneisen_parameter_by_third_of_the_modes": {"lowest": 0.5, "middle": 1.0, "highest": 0.4}, "part_of_mean_expansion_by_third_of_the_modes_1e-6_per_K": {"lowest": 1.9, "middle": 3.3, "highest": 0.6}, "thermal_pressure_at_300_K_MPa_per_K": 1.4, "zero_point_swelling_percent_of_volume": 0.52, "volume_at_300_K_Å3_per_atom": 14.79, "density_at_300_K_g_per_cm3": 5.41, "static_bulk_modulus_GPa": 85, "bulk_modulus_at_0_K_GPa": 83, "bulk_modulus_at_300_K_GPa": 81, "heat_capacity_at_constant_pressure_at_300_K_J_per_K_mol_atoms": 18.8, "specific_heat_at_300_K_J_per_g_K": 0.391, "calculated_wavevectors": [{"at": "q = (1/2, 0, 0)", "percent_of_zone": 25.0, "modes_as_cm-1_and_gruneisen_parameter": [[52, 0.4], [59, 0.6], [64, 0.2], [64, 0.8], [82, 0.4], [88, 0.9], [88, -0.7], [98, 1.5], [106, 1.4], [107, 0.5], [108, -0.2], [110, 0.3], [111, 1.1], [114, 1.8], [128, 0.3], [136, 0.5], [136, 1.2], [137, 1.1], [143, 0.6], [143, -0.6], [144, -1.5], [147, 1.2], [159, 0.2], [160, 1.8], [167, -0.1], [171, 0.3], [177, 0.42], [181, 1.54], [183, 1.16], [190, 1.59], [191, 1.77], [191, 0.05], [197, 2.01], [199, 1.2], [217, 2.49], [222, 2.32], [223, 1.42], [227, 1.24], [231, 0.74], [237, 1.31], [238, 1.54], [245, 1.18], [246, 0.71], [248, 1.68], [254, -0.36], [258, 0.64], [283, 0.84], [285, 1.49], [291, 1.88], [303, 0.49], [305, 1.22], [310, 0.94], [312, 1.28], [321, 1.12], [335, 0.94], [348, 0.82], [348, 0.52], [357, 0.23], [367, 0.24], [395, 0.17], [396, 1.26], [408, 0.69], [409, 0.48], [419, 0.99], [433, 0.69], [442, 0.17], [443, 0.58], [451, 0.69], [474, 0.02], [476, 0.25], [492, 0.33], [504, 0.29], [520, 0.16], [522, 0.26], [527, 0.31], [530, 0.21], [534, 0.04], [542, 0.23], [547, 0.29], [554, 0.15], [835, 0.5], [836, 0.59], [841, 0.47], [841, 0.55], [844, 0.44], [846, 0.43], [851, 0.49], [857, 0.57], [882, 0.59], [888, 0.5], [910, 0.48], [927, 0.53], [964, 0.26], [975, 0.44], [990, 0.23], [1021, 0.06]]}, {"at": "q = (1/2, 1/2, 0)", "percent_of_zone": 25.0, "modes_as_cm-1_and_gruneisen_parameter": [[37, -7.4], [37, -7.4], [75, 0.3], [75, 0.3], [79, 0.1], [79, 0.1], [93, 1.7], [93, 1.7], [96, 0.1], [96, 0.1], [114, -0.2], [114, -0.2], [118, 1.4], [118, 1.4], [118, 1.2], [118, 1.2], [138, 1.4], [138, 1.4], [151, 1.6], [151, 1.6], [155, 0.5], [155, 0.5], [168, 0.8], [168, 0.8], [170, -0.22], [170, -0.22], [178, 1.11], [178, 1.11], [185, 1.28], [185, 1.28], [191, 1.95], [191, 1.95], [206, 1.06], [206, 1.06], [209, 1.26], [209, 1.26], [217, 1.48], [217, 1.48], [236, 1.3], [236, 1.3], [246, 1.12], [246, 1.12], [251, 1.09], [251, 1.09], [257, 1.4], [257, 1.4], [262, 0.07], [262, 0.07], [300, 1.48], [300, 1.48], [318, 1.15], [318, 1.15], [327, 1.13], [327, 1.13], [336, 0.78], [336, 0.78], [355, 0.89], [355, 0.89], [371, 0.14], [371, 0.14], [390, 0.53], [390, 0.53], [405, 0.31], [405, 0.31], [443, 0.63], [443, 0.63], [455, 0.66], [455, 0.66], [475, 0.16], [475, 0.16], [505, 0.11], [505, 0.11], [509, 0.37], [509, 0.37], [529, 0.25], [529, 0.25], [542, 0.18], [542, 0.18], [557, 0.24], [557, 0.24], [837, 0.53], [837, 0.53], [844, 0.54], [844, 0.54], [845, 0.44], [845, 0.44], [855, 0.52], [855, 0.52], [890, 0.43], [890, 0.43], [901, 0.51], [901, 0.51], [963, 0.3], [963, 0.3], [1017, 0.3], [1017, 0.3]]}, {"at": "q = (1/2, 0, 1/2)", "percent_of_zone": 25.0, "modes_as_cm-1_and_gruneisen_parameter": [[63, -0.1], [63, -0.1], [72, -0.1], [72, -0.1], [88, 0.0], [88, 0.0], [93, -0.3], [93, -0.3], [99, -0.2], [99, -0.2], [108, 1.5], [108, 1.5], [116, 0.6], [116, 0.6], [134, 1.0], [134, 1.0], [144, 1.3], [144, 1.3], [148, 1.6], [148, 1.6], [153, 0.3], [153, 0.3], [156, -0.9], [156, -0.9], [175, 1.27], [175, 1.27], [179, 0.67], [179, 0.67], [186, 1.07], [186, 1.07], [197, 0.92], [197, 0.92], [202, 1.67], [202, 1.67], [213, 0.83], [213, 0.83], [218, 2.48], [218, 2.48], [230, 1.09], [230, 1.09], [237, 1.32], [237, 1.32], [248, 1.53], [248, 1.53], [259, 0.23], [259, 0.23], [265, 0.39], [265, 0.39], [300, 1.53], [300, 1.53], [312, 1.35], [312, 1.35], [327, 1.17], [327, 1.17], [338, 0.78], [338, 0.78], [353, 0.54], [353, 0.54], [385, 0.51], [385, 0.51], [395, 0.69], [395, 0.69], [413, 0.7], [413, 0.7], [429, 0.45], [429, 0.45], [441, 0.53], [441, 0.53], [480, 0.15], [480, 0.15], [507, 0.08], [507, 0.08], [514, 0.31], [514, 0.31], [525, 0.21], [525, 0.21], [536, 0.3], [536, 0.3], [557, 0.26], [557, 0.26], [843, 0.47], [843, 0.47], [845, 0.47], [845, 0.47], [850, 0.53], [850, 0.53], [873, 0.47], [873, 0.47], [885, 0.57], [885, 0.57], [898, 0.51], [898, 0.51], [980, 0.37], [980, 0.37], [982, 0.22], [982, 0.22]]}, {"at": "q = (1/2, 1/2, 1/2)", "percent_of_zone": 25.0, "modes_as_cm-1_and_gruneisen_parameter": [[65, -1.8], [65, -1.8], [68, -1.8], [68, -1.8], [87, 0.6], [87, 0.6], [89, -0.5], [89, -0.5], [102, 1.3], [102, 1.3], [108, 1.0], [108, 1.0], [117, 2.1], [117, 2.1], [133, 1.6], [133, 1.6], [144, 1.0], [144, 1.0], [146, 1.5], [146, 1.5], [158, 1.2], [158, 1.2], [165, 0.8], [165, 0.8], [166, -0.3], [166, -0.3], [182, 1.41], [182, 1.41], [189, 1.2], [189, 1.2], [193, 0.81], [193, 0.81], [208, 0.23], [208, 0.23], [210, 1.54], [210, 1.54], [223, 1.5], [223, 1.5], [223, 2.15], [223, 2.15], [241, 0.67], [241, 0.67], [249, 1.63], [249, 1.63], [264, 0.12], [264, 0.12], [266, 0.25], [266, 0.25], [297, 1.5], [297, 1.5], [303, 1.52], [303, 1.52], [333, 0.95], [333, 0.95], [343, 1.17], [343, 1.17], [349, 0.77], [349, 0.77], [372, 0.6], [372, 0.6], [401, 0.43], [401, 0.43], [414, 0.23], [414, 0.23], [429, 0.58], [429, 0.58], [439, 0.61], [439, 0.61], [485, 0.25], [485, 0.25], [491, 0.19], [491, 0.19], [527, 0.15], [527, 0.15], [529, 0.22], [529, 0.22], [536, 0.31], [536, 0.31], [556, 0.26], [556, 0.26], [843, 0.48], [843, 0.48], [844, 0.49], [844, 0.49], [852, 0.49], [852, 0.49], [856, 0.46], [856, 0.46], [894, 0.58], [894, 0.58], [898, 0.47], [898, 0.47], [963, 0.28], [963, 0.28], [1001, 0.36], [1001, 0.36]]}]}, "structure": {"cell": {"a": 9.307, "b": 7.591, "c": 7.023, "beta": 108.86}, "sites": [["La", "4e", 0.0106, 0.125, 0.233], ["La", "4e", 0.3895, 0.1566, 0.0947], ["Si", "4e", 0.299, 0.5755, 0.0421], ["O", "4e", 0.112, 0.1269, 0.9531], ["O", "4e", 0.1207, 0.6313, 0.9944], ["O", "4e", 0.2916, 0.0725, 0.3674], ["O", "4e", 0.3656, 0.0372, 0.7515], ["O", "4e", 0.4087, 0.7412, 0.0529]], "relaxed_in": "r²SCAN", "starting_structure": "a calculated one from the Materials Project"}, "ground_state": {"method": "r²SCAN", "program": "dft", "energy_above_hull_meV_per_atom": 0, "magnetic_order": "none"}, "notes_on_the_results": {"notes": ["As a check, a set that samples the zone more coarsely (one special wavevector, in a supercell of 64 atoms) gives a mean coefficient of 6.0 × 10⁻⁶/K and a mean Grüneisen parameter of 0.71. In one direction the two sets' coefficients differ by up to 0.5 × 10⁻⁶/K. Both sets were chosen by the learned potential PET-OMat, which gives 6.4 × 10⁻⁶/K for the mean coefficient, on a structure that the potential relaxed and DFT didn't.", "In the coarser set of wavevectors, the Grüneisen parameters of the groups of modes differ by up to 0.10, and their mean frequencies by up to 1%.", "Modes with a negative Grüneisen parameter cancel 13% of what the rest adds to the mean coefficient. In the coarser set that share is 14%.", "In so low a symmetry the expansion's principal directions needn't be the cell's axes. That of the lowest coefficient lies at 90° to a, 0° to b and 90° to c, and that of the highest at 64° to a, 90° to b and 45° to c. At the rate that holds at 300 K, β changes by −0.15° for each 1000 K.", "In DFT the crystal has no imaginary mode at the wavevectors that were calculated for these numbers, near the volume that zero-point motion gives it. It is stable throughout the zone in the learned potential PET-OMat, on a structure that the potential relaxed and DFT didn't. But in the learned potential PET-MAD, which relaxes the structure in place of DFT, the crystal has an imaginary mode of 30i cm⁻¹ at rest or under a slight strain. None of the distortions that DFT tried, frozen in with nothing relaxed, lowers its energy noticeably. If it has a very soft mode after all, so few wavevectors miss what that adds.", "A separate calculation of its harmonic spectrum, by frozen waves, found no imaginary mode at its own wavevectors.", "The remaining notes are on the crystal's structure and ground state.", "Learned potentials relaxed some other structures of this formula and put them higher, and DFT didn't calculate them, so one may still be lower."]}, "run_times": {"this_property": ["The learned potential PET-MAD, relaxation, and quasi-harmonic phonons in supercells (32-atom unit cell): 8.6 min on 16 vCPUs (AMD EPYC).", "The learned potential PET-OMat, relaxation, and quasi-harmonic phonons in supercells (32-atom unit cell): 3.2 min on 16 vCPUs (Intel Xeon).", "The learned potential PET-MAD, search for soft phonons and shears in small supercells, with nothing relaxed (32-atom unit cell, 8 irreducible q-points): 95 s on 4 vCPUs (AMD EPYC).", "The learned potential PET-OMat, search for soft phonons and shears in small supercells, with nothing relaxed (32-atom unit cell, 8 irreducible q-points): 64 s on 4 vCPUs (AMD EPYC).", "r²SCAN single point, 853 runs: from 9 s (32 atoms, 48 k-points) to 60 s (64 atoms, 18 k-points) on 16 vCPUs (AMD EPYC), summing to 7.2 h.", "Together these used 119 vCPU-hours."]}}